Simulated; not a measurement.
{"formula": "TiGe2O6", "space_group": "C2/c", "property": "point defect", "of": {"defect": "Nb on Ti's site"}, "method": {"name": "r²SCAN supercell at one k-point, searched from several starting structures in PBEsol, relaxed in VASP, given its energies by single points in our DFT code, corrected for its size, and set against HSE06's band edges", "program": "VASP 6.6.1 for the supercells' structures, with our DFT code for their energies, our DFT code for the band edges and the permittivity, and pydefect 0.10.1 for the correction", "known_error": "Twenty donors' levels were 0.15 eV from measured ones on average, but the seven deeper than 0.1 eV were 0.4 off and the worst 1.4; formation energies were 0.5 eV off for Schottky and Frenkel pairs, nearly all in halides, and a like calculation of neutral oxygen vacancies was 0.8 eV off. All those tests but the oxygen vacancies' had VASP's energies for the supercells, and not our DFT code's. The cells weren't relaxed again in our DFT code, which would usually change the energies only slightly. A capture's relaxation and emission peak are more sensitive to that."}, "notes": ["Charges from +1 to −1 were calculated, in a supercell of 72 atoms whose images lie 10.0 Å apart. There, at one mean-value k-point, away from Γ, VASP relaxed ten defect structures with PBEsol, and then, with r²SCAN, the best at each charge that the defect held. A relaxation stops, often at its first step in the second functional, once it is predicted to gain under 4 meV more in the first or 8 meV in the second, and that gain is counted. One that runs out of steps may have up to 50 meV left. The size correction (after Kumagai and Oba) uses a static permittivity of 9.3 to 13.0 by axis.", "The remaining notes are on the crystal's structure and ground state.", "In a wide-gap oxide of Ti, V, Nb, Ta, Mo or W, the gap in r²SCAN is typically 0 to 15% below the measured edge of absorption, by our tests."], "caution": "Some of these results are doubtful; see the notes after them.", "structure": {"cell": {"a": 9.968, "b": 8.89, "c": 5.554, "beta": 109.84}, "sites": [["Ti", "4e", 0, 0.1019, 0.25], ["Ge", "8f", 0.2049, 0.4139, 0.2571], ["O", "8f", 0.1075, 0.0681, 0.6252], ["O", "8f", 0.1346, 0.4768, 0.9442], ["O", "8f", 0.1418, 0.23, 0.2448]], "relaxed_in": "r²SCAN", "starting_structure": "a calculated one from the Alexandria database"}, "values": {"host_band_gap_eV": 5.13, "stable_charges": [1, 0], "further_charges_may_be_stable": true, "transition_levels": [{"charges": "+1/0", "above_valence_band_eV": 4.47, "below_conduction_band_eV": 0.66}], "formation_energy_with_fermi_level_at_valence_band_top_eV": {"+1": -3.46, "0": 1.01, "-1": 7.07}, "formation_energy_with_fermi_level_in_mid_gap_eV": -0.9, "growth_for_these_energies": {"favours_the_defect": "most", "chemical_potentials_from_elements_at_0_K_eV": {"Nb": -3.29, "Ti": -4.53}, "in_equilibrium_with": ["the phases into which the crystal would decompose, in its place", "elemental Ge", "solid GeO₂ from the Materials Project", "solid TiO₂ from the Materials Project", "solid Nb₂O₅ from the Materials Project"]}, "unpaired_electrons": {"+1": 0, "0": 1}, "capture_of_a_carrier": {"charge_before": 0, "captures": "hole", "zero_phonon_line_eV": 4.47, "relaxation_energy_eV": 0.84, "mean_phonon_energy_meV": 81, "huang_rhys_factor": 10.5, "classical_barrier_to_nonradiative_capture_eV": 3.89, "emission_peak_if_radiative_eV": 3.62, "emission_width_at_300_K_eV": 0.64}}, "ground_state": {"method": "r²SCAN", "program": "our DFT code", "energy_above_hull_meV_per_atom": 51, "magnetic_order": "none"}, "notes_on_the_results": {"notes": ["Aligned by the mean electrostatic potential, HSE06's valence-band top lies 0.80 eV below r²SCAN's, and its conduction-band bottom 0.53 eV above r²SCAN's, whose gap is 3.80 eV with the supercell's settings. Unless it is said below, a deep level stays put while those edges move, so its depth changes by that edge's shift.", "The formation energies and levels are from single points in our DFT code with r²SCAN, at the same k-point, on the structures that VASP relaxed: the perfect cell's and the defect's at charges of +1, 0 and −1. The elements' energies are our DFT code's too, as the chemical potentials are. The structures, the spins, the orbitals that decide which states count and the relaxation that follows a capture are VASP's. So are r²SCAN's own gap and band edges above, and the energy by which the perfect crystal traps a carrier, which therefore compares only roughly with the energies here.", "At a charge of +1, it has 6 O at 1.88 to 2.11 Å, where Ti had 6 O at 1.82 to 2.10 Å. At a charge of 0, with one unpaired electron and 71% of the atoms' spin on one Nb, it has 6 O at 1.97 to 2.13 Å, where Ti had 6 O at 1.82 to 2.10 Å.", "These energies put the crystal 51 meV per atom above its competing phases of other formulas, so it is taken as level with them, which narrows the chemical potentials' range or fixes them.", "At a charge of 0 the defect can capture a hole from the valence-band top, which frees 4.47 eV. The atoms then move, by 2.2 amu^½ Å in mass-weighted distance, and give 0.84 eV to phonons, so the emission peaks at 3.62 eV. Of that relaxation, 0.36 eV is the correction for the cell's size, mostly for the ions' polarisation beyond it. The motion and its forces are only those within the cell. By the forces that set off that motion, the phonons' mean energy is 81 meV, and so the Huang–Rhys factor is 10. That makes the band 0.61 eV wide at half its height in the cold, and 0.64 eV at 300 K. The two states' parabolas cross 3.9 eV up, which is the classical barrier to capture without light. Any error in HSE06's gap passes into these energies. Stiff modes rule the phonons' mean energy, so the Huang–Rhys factor is a lower bound. This isn't the light of a transition within Nb's own d or f shells, which wasn't calculated. The hole is taken from its band's edge, though by this method it first traps itself in this crystal, by 0.80 eV, which would lower the zero-phonon line by as much. In our tests in GaN, this method's emission peaks were 0.15 to 0.9 eV too low.", "Where Nb has a partly filled d or f shell, its levels are less sure, since r²SCAN misplaces such a shell. At a charge of −1 the extra electrons spread widely from each of the search's usual starting structures that settled in PBEsol, whose conduction band lies too low. So four distorted starting structures were relaxed again at a k-point where that band lies 0.08 eV higher. The lowest structure that kept those electrons localised gave no such state back at the usual k-point, with its atoms held. A DX centre isn't ruled out.", "O₂ is taken as no richer than at 1000 K and 1 bar, and all else is at 0 K. With the Fermi level less than 3.46 eV above the valence-band top its energy is below zero, so it would form until it had pushed the Fermi level back. No growth is in equilibrium with so unstable a crystal. Its own atoms' chemical potentials are on average 0.05 eV higher than those that are used, and one element's may be many times that, which would shift the formation energies, but not the levels.", "At a charge of −1, where it isn't stable, the last carriers may be the band's own, which only so small a cell holds near the defect. Only the nearest neighbours are listed, so longer bonds may be left out. In such a compound of Ti, HSE06's gap may be too wide as well as too narrow, and the levels' depths err with it. The edges' error also passes into the formation energies of charged states, and of those with a shallow or localised carrier."]}, "run_times": {"this_property": ["Our DFT code, r²SCAN single point, 5 runs: from 8 s (18 atoms, 36 k-points) to 1.9 min (72 atoms, 1 k-point, spin-polarised) on 4 vCPUs, summing to 3.3 min.", "Our DFT code, HSE06 single point with band energies (18 atoms, 30 k-points, bands at 3 k-points): 69 s on 16 vCPUs (AMD EPYC).", "Our DFT code, r²SCAN single point with band energies (18 atoms, 90 k-points, bands at 4 k-points): 14 s on 4 vCPUs (AMD EPYC).", "Our DFT code, r²SCAN DFPT Γ-point phonons, permittivity and Born charges with their ground state (18 atoms, 36 k-points, further k-points of its own for the field's response): 34 s on 16 vCPUs (AMD EPYC).", "pydefect, finite-size charge corrections, 13 runs: 2 to 3 s each on 4 vCPUs (AMD EPYC), summing to 27 s.", "Its runs, timed or not, include those on the perfect crystal, and any on an element, but not those behind its hull of competing phases."]}}